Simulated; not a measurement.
{"series": "Decomposition of Mo(L)3 in the gas", "what_changes": "the ligand L", "about": "These values are gathered from the members' own records, and the series may have further members that aren't given here. A pair of members is compared in the methods that have both. The methods disagree on it if two put it in opposite orders, each by more than any stated margin, and it's otherwise too close to tell if one is within that margin. Signs are counted likewise. A percentage is null where the mean size is within the margin. Agreement between methods doesn't show that they're right.", "quantities": [{"quantity": "log10 of the forward rate per second of the first step of decomposition, or of a ceiling on it, at 300 °C", "methods_and_checks": ["Single points in Gaussian bases in the DFT code, on PBE0-D3(BJ) structures, for the single steps that a search with the learned potential OrbMol-v2 found likeliest. Saddles have transition-state theory's rates, and bonds that break without one a ceiling, from rejoining at every collision. The rates are for 10 Pa of the vapour in 100 Pa of N2, and are forward ones alone, so less is lost where the products rejoin. Surfaces, chains and routes of several steps aren't counted, and can be far faster. Against 5 measured rates of silanes' and aluminium alkyls' eliminations at high pressure, the rates were off by a mean factor of 18.1 in ωB97M-V, 19.8 in PBE0-D3(BJ) and 86.0 in r²SCAN-D4. As free-energy barriers, in ωB97M-V, 8 differences between them of over 0.2 eV (0.68 on average) were 29% off, and 100% had the right sign. So ωB97M-V missed our pass mark (tenfold, with differences under 50% off and 85% right in sign). No transition metal's rate was checked, nor the slowing at low pressure."], "members": [{"member": "Mo(CH2CHCHCH2)3", "note": "In ωB97M-V at 300 °C the fastest is Mo(CH2CHCHCH2)3 → Mo(CH2CHCHCH2)2 + CH2CHCHCH2, which has only a ceiling. It's for single molecules, with no oligomer counted. Its own record has doubts.", "ωB97M-V": 6.0, "PBE0-D3(BJ)": 5.9, "r²SCAN-D4": 5.9, "ωB97M(2)": 2.9, "CCSD(T)": 4.5}, {"member": "Mo(acac)3", "note": "In ωB97M-V at 300 °C the fastest is Mo(acac)3 → Mo(acac)2(CH3) + CH3C(O)CHCO, which has only a ceiling. It's for single molecules, with no oligomer counted.", "ωB97M-V": -10.6, "PBE0-D3(BJ)": -9.9, "r²SCAN-D4": -7.9, "ωB97M(2)": -10.4}, {"member": "MoBr3", "note": "In ωB97M-V at 300 °C the fastest is MoBr3 → MoBr2 + Br, which has only a ceiling. It's for single molecules, with no oligomer counted.", "ωB97M-V": -14.6, "PBE0-D3(BJ)": -15.8, "r²SCAN-D4": -16.6, "ωB97M(2)": -16.1, "CCSD(T)": -15.7}, {"member": "MoCl3", "note": "In ωB97M-V at 300 °C the fastest is MoCl3 → MoCl2 + Cl, which has only a ceiling. It's for single molecules, with no oligomer counted.", "ωB97M-V": -21.2, "PBE0-D3(BJ)": -21.3, "r²SCAN-D4": -22.1, "ωB97M(2)": -21.5, "CCSD(T)": -20.7}, {"member": "MoF3", "note": "In ωB97M-V at 300 °C the fastest is MoF3 → MoF2 + F, which has only a ceiling. It's for single molecules, with no oligomer counted.", "ωB97M-V": -34.0, "PBE0-D3(BJ)": -33.0, "r²SCAN-D4": -34.2, "ωB97M(2)": -34.0, "CCSD(T)": -33.4}, {"member": "MoI3", "note": "In ωB97M-V at 300 °C the fastest is MoI3 → MoI2 + I, which has only a ceiling. It's for single molecules, with no oligomer counted.", "ωB97M-V": -8.0, "PBE0-D3(BJ)": -9.8, "r²SCAN-D4": -10.2, "ωB97M(2)": -10.3, "CCSD(T)": -9.9}, {"member": "MoO3", "note": "In ωB97M-V at 300 °C the fastest is MoO3 → MoO2 + O, which has only a ceiling. It's for single molecules, with no oligomer counted. Its own record has doubts.", "ωB97M-V": -36.9, "PBE0-D3(BJ)": -37.0, "r²SCAN-D4": -40.1, "ωB97M(2)": -39.5, "CCSD(T)": -38.2}], "agreement": {"margin": 0.5, "all methods": {"on_each_member's_sign": {"agree": 7, "disagree": 0}, "on_each_pair's_order": {"agree": 20, "disagree": 1}}, "PBE0-D3(BJ) against ωB97M-V": {"on_each_member's_sign": {"agree": 7, "disagree": 0}, "on_each_pair's_order": {"agree": 20, "disagree": 0, "too_close_to_tell": 1}, "mean_difference": -0.229, "mean_absolute_difference_as_percent_of_the_mean_size": 3.8, "mean_absolute_difference_in_changes_between_members_as_percent_of_their_mean_size": 6.4}, "r²SCAN-D4 against ωB97M-V": {"on_each_member's_sign": {"agree": 7, "disagree": 0}, "on_each_pair's_order": {"agree": 20, "disagree": 1}, "mean_difference": -0.843, "mean_absolute_difference_as_percent_of_the_mean_size": 8.6, "mean_absolute_difference_in_changes_between_members_as_percent_of_their_mean_size": 12.4}, "ωB97M(2) against ωB97M-V": {"on_each_member's_sign": {"agree": 7, "disagree": 0}, "on_each_pair's_order": {"agree": 20, "disagree": 0, "too_close_to_tell": 1}, "mean_difference": -1.37, "mean_absolute_difference_as_percent_of_the_mean_size": 7.6, "mean_absolute_difference_in_changes_between_members_as_percent_of_their_mean_size": 8.9}, "CCSD(T) against ωB97M-V": {"on_each_member's_sign": {"agree": 6, "disagree": 0}, "on_each_pair's_order": {"agree": 15, "disagree": 0}, "mean_difference": -0.783, "mean_absolute_difference_as_percent_of_the_mean_size": 5.7, "mean_absolute_difference_in_changes_between_members_as_percent_of_their_mean_size": 6.3}}}]}